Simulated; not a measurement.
{"material": "amorphous SiO₂/largely crystalline HfO₂ with an oxide layer of B, at 3.6×10¹⁴ cations/cm²", "family": "thinner and thicker dipole layers between amorphous silica and largely crystalline hafnia", "design": {"dopant": "B", "codopant": null, "share": 50, "cations": 4}, "added_cations_1e14_per_cm2": {"B": 3.63}, "method": "Learned potentials made this structure. NEP89 quenched the two films, and PET-MAD relaxed them, and then, with every mass set to 25 u, melted the middle of the stack at 5000 K, held it at 3200 K for 4.5 ps, cooled it to 1400 K in 9 ps and then to 100 K, and relaxed it. r²SCAN at 500 eV (PAW, Γ point, dipole correction) then relaxed it for up to 12 steps, towards 0.12 eV/Å. Atoms tagged 0 stayed where the potentials put them, and those tagged 2 moved as one body. The undoped stacks' and crystalline oxides' values were calculated beforehand in the DFT code, with the same PAW files. A threshold shift is the vacuum step of a blank, which is the same stack with a layer of HfO₂, less this stack's. The blank's layer has as many cations as this one. What HSE06 adds to the blank is taken from a blank with eight. No cell was tested for whether bonds still join the silica to the hafnia.", "check_against_measurements": "At this dose the method failed its check. With La, Al and Y, mean shifts from the blank were 0.165 V off, where predicting no shift gives 0.166, though the three came out in the measured order. From the stack with no layer, which wasn't the check's zero, they were 0.05 V off. The measured values were interpolated or scaled from other doses, and the other elements and quantities are unchecked at this one. No measured shift was compared for B.", "limits": "There is no silicon channel, gate metal or fixed charge, and the layer was put at the interface by hand. The potentials have no explicit long-range electrostatics. PET-MAD's energies favour large dipoles more than r²SCAN's do, so it probably exaggerates differences between layers. The slab's free faces can set its gap. The melt's height is fixed by an assumed volume for each oxide, which the added thickness mostly repeats.", "note": "This is one small glass. Its step scatters from glass to glass by 0.6 to 1.2 V, depending on the layer, so only the mean of many is a prediction. A state's shares are as the DFT code divides it among the atoms, and another division would give other shares.", "zero_of_the_shifts": "The blank only adds HfO₂ to HfO₂, which should shift nothing, yet its vacuum step lies 0.21 ± 0.05 V from that of the stack with no layer, for an unknown cause. So the zero of these shifts is unsure by about that much, and those from the blank were mostly more negative than the measured ones. This layer's mean shift is negative from the blank and positive from the stack with no layer, so the calculation doesn't show which way it moves a threshold.", "threshold_shift_of_all_cells_V": {"mean": -0.098, "standard_error": 0.08, "cells": 127, "mean_from_the_stack_with_no_layer": 0.111}, "r2SCAN": {"vacuum_step_hafnia_less_silica_eV": -0.71, "slab_gap_eV": 3.126, "highest_filled_state_shares": {"O": 0.95, "Si": 0.0, "Hf": 0.05, "B": 0.0}, "lowest_empty_state_shares": {"O": 0.49, "Si": 0.48, "Hf": 0.0, "B": 0.02}, "threshold_shift_V": -1.28, "largest_force_left_eV_per_angstrom": 0.116, "dopants": {"B": {"effective_coordination_number": 2.92, "oxygen_bond_angstrom": 1.372, "share_of_its_oxygens_on_Si": 0.33, "share_of_its_oxygens_on_Hf": 0.67}}, "Si_O_Si_bridges": 42, "oxygens_on_one_Si": 11, "O_O_bonds": 0}, "structure_from_the_learned_potentials": {"cell_angstrom": [10.5, 10.5, 28.0], "elements": "O O O Si O O O Si Si Si O O O O Si O O O O O O O O O O Si Si O O O Si Si O Si O O Si O O O Si Si Si O Si O O Si O O O O O O O O Si O Si O O Si Si O Si O Si Si O Si O O O Hf O O Hf O O Hf O O O Hf O O Hf Hf Hf O O Hf Hf O O O Hf Hf O O O O O O O Hf O Hf Hf Hf O O O O O O O Hf O O Hf O O Hf O Hf O O O Hf Hf O Hf O O O O O O O O Hf Hf O B O O B O O B O O B", "tags": "1001110110101101100000101001101011100010000010100111001000101100001101112212211111121222211122112122221221111212122211112211211111112121122221211111111111", "positions_angstrom": [[6.834, 9.813, 12.57], [8.244, 7.063, 5.325], [1.873, 1.411, 7.144], [2.562, 3.756, 12.133], [1.478, 4.979, 12.16], [2.472, 6.278, 10.266], [1.326, 9.439, 7.413], [7.086, 5.838, 11.101], [9.597, 2.666, 9.706], [7.905, 9.722, 8.62], [6.604, 1.737, 12.282], [9.821, 8.393, 6.603], [7.802, 7.367, 11.59], [1.877, 2.376, 12.665], [4.308, 3.884, 6.533], [0.807, 0.023, 11.936], [5.697, 3.204, 10.229], [9.495, 9.501, 8.95], [7.973, 9.884, 5.409], [5.726, 4.216, 5.81], [7.394, 2.097, 5.677], [3.8, 10.243, 7.638], [9.831, 1.782, 13.351], [7.485, 3.846, 7.726], [7.4, 5.868, 9.516], [7.238, 3.66, 6.114], [0.405, 1.994, 6.893], [0.118, 2.29, 10.86], [7.486, 4.332, 11.675], [1.698, 5.361, 7.88], [3.839, 9.809, 13.833], [2.68, 9.256, 8.261], [3.151, 3.701, 10.614], [1.886, 9.395, 11.435], [8.128, 2.134, 10.215], [7.784, 0.582, 7.739], [1.443, 4.853, 6.349], [3.001, 4.612, 5.839], [3.839, 4.008, 13.106], [8.394, 4.509, 5.335], [8.338, 4.94, 8.584], [3.43, 1.327, 7.534], [1.965, 6.646, 8.819], [0.536, 7.417, 8.876], [7.256, 8.83, 11.425], [4.382, 4.26, 8.137], [9.433, 4.265, 9.553], [0.031, 8.687, 8.006], [7.431, 8.528, 7.582], [2.32, 9.597, 9.856], [3.221, 9.576, 12.346], [4.99, 0.471, 13.512], [0.649, 3.451, 6.256], [0.347, 5.81, 5.546], [7.087, 9.545, 10.016], [4.195, 2.248, 6.446], [9.213, 5.822, 5.861], [9.158, 5.789, 7.488], [6.978, 2.845, 11.13], [9.852, 1.128, 6.013], [3.267, 6.807, 12.729], [0.531, 1.588, 12.248], [8.248, 0.815, 6.186], [3.086, 7.684, 8.2], [8.273, 8.459, 6.166], [10.147, 2.132, 8.289], [1.999, 6.516, 11.818], [4.254, 3.348, 9.507], [3.798, 1.894, 9.006], [9.157, 1.747, 14.827], [1.177, 7.945, 11.7], [5.592, 6.164, 11.49], [9.313, 1.109, 20.399], [5.39, 9.946, 21.1], [5.179, 6.386, 18.693], [4.116, 2.803, 22.298], [5.589, 6.266, 20.788], [0.321, 10.318, 18.346], [9.65, 8.006, 19.903], [4.672, 4.533, 18.175], [9.773, 5.64, 18.867], [7.907, 6.757, 16.912], [2.684, 1.247, 17.236], [3.009, 7.829, 22.044], [4.68, 8.514, 14.396], [1.221, 4.479, 20.605], [5.483, 2.733, 20.757], [7.943, 1.066, 21.936], [0.552, 6.475, 20.587], [6.489, 5.61, 14.302], [8.307, 4.121, 17.706], [9.169, 10.494, 17.077], [2.769, 4.482, 21.907], [3.57, 9.784, 22.493], [8.977, 3.833, 20.058], [7.294, 7.077, 19.736], [0.151, 2.677, 20.864], [4.42, 0.591, 18.192], [6.188, 8.214, 21.589], [7.038, 6.054, 22.285], [3.975, 4.386, 20.262], [6.504, 4.452, 20.38], [0.955, 6.506, 14.21], [8.903, 9.587, 21.898], [1.315, 8.424, 21.135], [7.751, 5.138, 15.684], [10.415, 1.506, 15.935], [6.588, 7.942, 18.054], [9.785, 7.389, 17.749], [8.164, 7.688, 21.459], [8.16, 1.392, 17.967], [9.312, 2.736, 22.417], [4.097, 6.353, 15.182], [1.638, 2.812, 22.47], [1.74, 6.238, 22.348], [1.293, 0.82, 20.929], [5.243, 2.57, 18.588], [2.136, 5.858, 15.712], [8.286, 0.457, 15.247], [0.567, 2.793, 18.811], [10.4, 9.916, 20.336], [4.043, 7.856, 20.386], [3.08, 9.489, 18.193], [6.865, 2.355, 16.964], [6.327, 0.123, 22.675], [4.8, 5.692, 13.288], [8.29, 8.976, 17.948], [1.808, 3.928, 15.816], [5.022, 7.945, 16.701], [3.267, 7.476, 18.326], [1.226, 2.548, 17.066], [0.068, 6.115, 16.304], [8.075, 4.38, 21.783], [5.606, 9.525, 18.96], [6.606, 1.005, 20.371], [3.043, 5.439, 17.607], [8.181, 3.006, 15.274], [6.837, 2.819, 22.266], [9.468, 6.112, 21.795], [3.993, 1.007, 20.422], [4.194, 6.094, 22.306], [1.772, 9.715, 16.638], [2.868, 1.202, 22.068], [9.142, 5.814, 14.418], [6.113, 0.569, 12.796], [1.348, 7.182, 18.785], [2.709, 10.182, 14.912], [9.008, 4.493, 18.802], [10.43, 8.874, 16.35], [5.927, 4.231, 16.652], [10.322, 6.204, 14.887], [2.4, 7.808, 16.471], [5.583, 0.88, 16.664], [4.563, 7.641, 15.454]]}, "structure_after_r2SCAN": {"cell_angstrom": [10.5, 10.5, 28.0], "elements": "O O O Si O O O Si Si Si O O O O Si O O O O O O O O O O Si Si O O O Si Si O Si O O Si O O O Si Si Si O Si O O Si O O O O O O O O Si O Si O O Si Si O Si O Si Si O Si O O O Hf O O Hf O O Hf O O O Hf O O Hf Hf Hf O O Hf Hf O O O Hf Hf O O O O O O O Hf O Hf Hf Hf O O O O O O O Hf O O Hf O O Hf O Hf O O O Hf Hf O Hf O O O O O O O O Hf Hf O B O O B O O B O O B", "tags": "1001110110101101100000101001101011100010000010100111001000101100001101112212211111121222211122112122221221111212122211112211211111112121122221211111111111", "positions_angstrom": [[6.928, 9.935, 12.557], [8.244, 7.063, 5.325], [1.873, 1.411, 7.144], [2.745, 3.835, 12.173], [1.626, 5.019, 12.222], [2.424, 6.308, 10.288], [1.326, 9.439, 7.413], [7.142, 5.913, 11.075], [9.699, 2.719, 9.71], [7.905, 9.722, 8.62], [6.793, 1.861, 12.321], [9.821, 8.393, 6.603], [7.832, 7.436, 11.58], [2.073, 2.425, 12.634], [4.308, 3.884, 6.533], [0.88, 0.131, 11.9], [5.815, 3.142, 10.159], [9.495, 9.501, 8.95], [7.973, 9.884, 5.409], [5.726, 4.216, 5.81], [7.394, 2.097, 5.677], [3.8, 10.243, 7.638], [9.985, 2.032, 13.225], [7.485, 3.846, 7.726], [7.438, 5.919, 9.488], [7.238, 3.66, 6.114], [0.405, 1.994, 6.893], [0.332, 2.412, 10.774], [7.554, 4.41, 11.637], [1.698, 5.361, 7.88], [3.934, 10.03, 13.715], [2.68, 9.256, 8.261], [3.325, 3.774, 10.651], [1.943, 9.483, 11.417], [8.265, 2.168, 10.259], [7.784, 0.582, 7.739], [1.443, 4.853, 6.349], [3.001, 4.612, 5.839], [4.01, 4.121, 13.152], [8.394, 4.509, 5.335], [8.338, 4.94, 8.584], [3.43, 1.327, 7.534], [1.965, 6.646, 8.819], [0.536, 7.417, 8.876], [7.302, 8.908, 11.443], [4.382, 4.26, 8.137], [9.469, 4.304, 9.534], [0.031, 8.687, 8.006], [7.431, 8.528, 7.582], [2.331, 9.642, 9.828], [3.313, 9.717, 12.253], [5.07, 0.682, 13.39], [0.649, 3.451, 6.256], [0.347, 5.81, 5.546], [7.094, 9.574, 10.016], [4.195, 2.248, 6.446], [9.213, 5.822, 5.861], [9.158, 5.789, 7.488], [7.091, 2.908, 11.116], [9.852, 1.128, 6.013], [3.417, 6.9, 12.664], [0.697, 1.716, 12.18], [8.248, 0.815, 6.186], [3.086, 7.684, 8.2], [8.273, 8.459, 6.166], [10.147, 2.132, 8.289], [2.063, 6.591, 11.882], [4.338, 3.332, 9.504], [3.798, 1.894, 9.006], [9.348, 2.05, 14.711], [1.264, 8.038, 11.722], [5.631, 6.204, 11.406], [9.638, 1.49, 20.281], [5.714, 10.327, 20.982], [5.474, 6.742, 18.572], [4.44, 3.184, 22.18], [5.914, 6.647, 20.669], [0.608, 10.718, 18.212], [9.96, 8.39, 19.777], [4.942, 4.902, 18.069], [10.063, 6.004, 18.749], [8.166, 7.103, 16.763], [2.965, 1.565, 17.092], [3.334, 8.21, 21.926], [4.797, 8.763, 14.276], [1.546, 4.86, 20.486], [5.808, 3.114, 20.639], [8.268, 1.447, 21.817], [0.876, 6.856, 20.469], [6.721, 5.923, 14.157], [8.602, 4.464, 17.592], [9.438, 10.834, 16.949], [3.094, 4.863, 21.789], [3.895, 10.165, 22.374], [9.292, 4.192, 19.936], [7.595, 7.47, 19.602], [0.475, 3.058, 20.746], [4.685, 0.953, 18.085], [6.513, 8.596, 21.471], [7.362, 6.435, 22.167], [4.3, 4.767, 20.144], [6.828, 4.833, 20.262], [1.216, 6.734, 14.054], [9.228, 9.968, 21.78], [1.639, 8.805, 21.016], [7.974, 5.469, 15.566], [10.622, 1.882, 15.801], [6.86, 8.307, 17.923], [10.024, 7.732, 17.631], [8.489, 8.069, 21.341], [8.439, 1.724, 17.844], [9.636, 3.117, 22.299], [4.347, 6.611, 15.124], [1.963, 3.193, 22.351], [2.064, 6.619, 22.23], [1.618, 1.201, 20.811], [5.535, 2.934, 18.475], [2.371, 6.197, 15.658], [8.531, 0.729, 15.133], [0.931, 3.164, 18.703], [10.725, 10.297, 20.218], [4.367, 8.237, 20.268], [3.371, 9.84, 18.094], [7.121, 2.711, 16.895], [6.651, 0.504, 22.557], [4.953, 5.825, 13.262], [8.568, 9.317, 17.826], [2.098, 4.262, 15.768], [5.294, 8.276, 16.567], [3.573, 7.847, 18.234], [1.487, 2.846, 16.944], [0.315, 6.485, 16.157], [8.4, 4.761, 21.664], [5.895, 9.89, 18.829], [6.931, 1.386, 20.253], [3.314, 5.804, 17.53], [8.374, 3.307, 15.15], [7.161, 3.2, 22.147], [9.792, 6.493, 21.677], [4.317, 1.388, 20.303], [4.519, 6.475, 22.188], [2.034, 10.039, 16.558], [3.193, 1.584, 21.95], [9.408, 6.028, 14.283], [6.243, 0.702, 12.766], [1.647, 7.563, 18.66], [2.83, 10.481, 14.778], [9.309, 4.852, 18.683], [10.704, 9.207, 16.265], [6.199, 4.595, 16.546], [10.575, 6.463, 14.738], [2.7, 8.149, 16.355], [5.854, 1.237, 16.562], [4.773, 7.925, 15.358]]}, "run_times": ["melt and quench of 2 cells with the learned potential PET-MAD, 64 runs (154 atoms): 2,157 to 5,452 s each on 4 vCPUs (AMD EPYC, Intel Xeon).", "r²SCAN relaxation, 128 runs (154 atoms): 102 to 802 s each on 16 vCPUs (AMD EPYC, Intel Xeon).", "HSE06 single point, 4 runs (154 atoms): 323 to 417 s each on 16 vCPUs (AMD EPYC)."]}